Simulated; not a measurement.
{"formula": "TiTa2VC4", "space_group": "P2/m", "property": "Bader charges", "method": {"name": "r²SCAN, with Bader's analysis of the density", "program": "our DFT code", "known_error": "In our tests on over 100 crystals, our DFT code's and VASP's mean charges of an element differed by 0.01 e in the median, and by about 0.3 e at most, in perchlorates, where our DFT code's match a calculation with all the electrons."}, "notes": ["A Bader charge is not an oxidation state: in a salt it's usually smaller, and in an alloy it also counts how the atoms share the space.", "Our own script averages the atoms' charges, and gives any maximum of the density on a bond between two like atoms of a non-metal or metalloid to those atoms.", "Electrons between the atoms, as in an electride, count as an atom's unless the density has a maximum there.", "The values leave out spin–orbit coupling.", "The remaining notes are on the crystal's structure and ground state.", "r²SCAN can give a metal moments that are too large, or that the real one lacks, and can choose the wrong order."], "structure": {"cell": {"a": 5.318, "b": 3.1, "c": 5.357, "beta": 109.55}, "sites": [["Ti", "1a", 0, 0, 0], ["Ta", "1e", 0.5, 0.5, 0], ["Ta", "1g", 0.5, 0, 0.5], ["V", "1f", 0, 0.5, 0.5], ["C", "2m", 0.2435, 0, 0.7466], ["C", "2n", 0.2446, 0.5, 0.2498]], "relaxed_in": "r²SCAN", "starting_structure": "a calculated one from the Alexandria database"}, "values": {"mean_charges_e": {"Ti": 1.78, "Ta": 2.05, "V": 1.58, "C": -1.87}, "mean_basin_volumes_Å3": {"Ti": 7.8, "Ta": 10.4, "V": 8.1, "C": 11.6}}, "ground_state": {"method": "r²SCAN", "program": "our DFT code", "energy_above_hull_meV_per_atom": 53, "magnetic_order": "antiferromagnetic"}, "run_times": {"this_property": ["Our DFT code, r²SCAN single point with Bader charges (16 atoms, 504 k-points, spin-polarised): 47 s on 16 vCPUs (AMD EPYC)."]}}